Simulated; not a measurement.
{"formula": "Ti2Co2Sn", "space_group": "Cmmm", "property": "Bader charges", "method": {"name": "r²SCAN, with Bader's analysis of the density", "program": "our DFT code", "known_error": "In our tests on over 100 crystals, our DFT code's and VASP's mean charges of an element differed by 0.01 e in the median, and by about 0.3 e at most, in perchlorates, where our DFT code's match a calculation with all the electrons."}, "notes": ["A Bader charge is not an oxidation state: in a salt it's usually smaller, and in an alloy it also counts how the atoms share the space.", "Our own script averages the atoms' charges, and gives any maximum of the density on a bond between two like atoms of a non-metal or metalloid to those atoms.", "Electrons between the atoms, as in an electride, count as an atom's unless the density has a maximum there.", "The values leave out spin–orbit coupling.", "The remaining notes are on the crystal's structure and ground state.", "r²SCAN puts the magnetic metals Cr, Fe and Co too low in energy beside many of their compounds, so one that has been made can seem unstable, most of all where that element is among its competing phases.", "r²SCAN can give a metal moments that are too large, or that the real one lacks, and can choose the wrong order."], "structure": {"cell": {"a": 3.911, "b": 13.155, "c": 3.011}, "sites": [["Ti", "4i", 0, 0.1534, 0], ["Co", "4j", 0, 0.3091, 0.5], ["Sn", "2c", 0.5, 0, 0.5]], "relaxed_in": "r²SCAN", "starting_structure": "a calculated one from the Alexandria database"}, "values": {"mean_charges_e": {"Ti": 1.32, "Co": -1.07, "Sn": -0.5}, "mean_basin_volumes_Å3": {"Ti": 10.7, "Co": 15.2, "Sn": 25.6}}, "ground_state": {"method": "r²SCAN", "program": "our DFT code", "energy_above_hull_meV_per_atom": 128, "magnetic_order": "antiferromagnetic"}, "notes_on_the_results": {"notes": ["The remaining notes are on the crystal's structure and ground state.", "Another structure of this formula, one from Alexandria in space group P4/mbm, lies 42 meV per atom below the crystal."]}, "run_times": {"this_property": ["Our DFT code, r²SCAN single point with Bader charges (10 atoms, 594 k-points, spin-polarised): 37 s on 16 vCPUs (Intel Xeon)."]}}